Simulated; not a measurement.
{"material": "amorphous SiO₂/largely crystalline HfO₂ with an oxide layer of 75% Ga and 25% Nb", "family": "dipole layers between amorphous silica and largely crystalline hafnia", "design": {"dopant": "Nb", "codopant": "Ga", "share": 75}, "added_cations_1e14_per_cm2": {"Ga": 5.44, "Nb": 1.81}, "method": "Learned potentials made this structure. NEP89 quenched the two films, and PET-MAD relaxed them, and then, with every mass set to 25 u, melted the middle of the stack at 5000 K, held it at 3200 K for 4.5 ps, cooled it to 1400 K in 9 ps and then to 100 K, and relaxed it. r²SCAN at 500 eV (PAW, Γ point, dipole correction) then relaxed it for up to 12 steps, towards 0.12 eV/Å. Atoms tagged 0 stayed where the potentials put them, and those tagged 2 moved as one body. The undoped stacks' and crystalline oxides' values were calculated beforehand in the DFT code, with the same PAW files. A threshold shift is the vacuum step of a blank, which is the same stack with a layer of HfO₂, less this stack's.", "check_against_measurements": "This method missed its check: for six elements, differences between mean shifts were 0.32 V off, where 0.25 was allowed and predicting no change gives 0.44. That supports a large change's direction, and not its size. The other quantities are unchecked. No measured shift was compared for Ga. No measured shift was compared for Nb.", "limits": "There is no silicon channel, gate metal or fixed charge, and the layer was put at the interface by hand. The potentials have no explicit long-range electrostatics. PET-MAD's energies favour large dipoles more than r²SCAN's do, so it probably exaggerates differences between layers. The slab's free faces can set its gap. The melt's height is fixed by an assumed volume for each oxide, which the added thickness mostly repeats.", "note": "This is one small glass. Its step scatters from glass to glass by 0.6 to 1.2 V, depending on the layer, so only the mean of many is a prediction. A state's shares are as the DFT code divides it among the atoms, and another division would give other shares.", "zero_of_the_shifts": "The blank only adds HfO₂ to HfO₂, which should shift nothing, yet its vacuum step lies 0.26 ± 0.05 V from that of the stack with no layer, for an unknown cause. So the zero of these shifts is unsure by about that much, and those from the blank were mostly more negative than the measured ones.", "threshold_shift_of_all_cells_V": {"mean": 0.107, "standard_error": 0.062, "cells": 126, "mean_from_the_stack_with_no_layer": 0.369}, "r2SCAN": {"vacuum_step_hafnia_less_silica_eV": -2.731, "slab_gap_eV": 2.125, "highest_filled_state_shares": {"O": 0.95, "Si": 0.02, "Hf": 0.0, "Nb": 0.0, "Ga": 0.02}, "lowest_empty_state_shares": {"O": 0.31, "Si": 0.0, "Hf": 0.05, "Nb": 0.64, "Ga": 0.0}, "threshold_shift_V": 1.029, "largest_force_left_eV_per_angstrom": 0.11, "dopants": {"Ga": {"effective_coordination_number": 4.24, "oxygen_bond_angstrom": 1.865, "share_of_its_oxygens_on_Si": 0.39, "share_of_its_oxygens_on_Hf": 0.61}, "Nb": {"effective_coordination_number": 5.49, "oxygen_bond_angstrom": 1.996, "share_of_its_oxygens_on_Si": 0.0, "share_of_its_oxygens_on_Hf": 1.0}}, "Si_O_Si_bridges": 40, "oxygens_on_one_Si": 16, "O_O_bonds": 0}, "structure_from_the_learned_potentials": {"cell_angstrom": [10.5, 10.5, 29.0], "elements": "O O O O O Si Si Si Si O Si Si O O O O O O O O Si Si O O Si Si O O O O Si O O Si Si O O Si O O Si Si Si Si O Si O O O O O O Si Si O O O Si O O O O O Si O O O O O Si O O Hf O Hf Hf Hf Hf O O O O O O O O O O O Hf O O O O O O O O O O O O O O Hf Hf Hf O O O O O Hf Hf Hf O O O O O Hf Hf Hf Hf Hf Hf O Hf O Hf Hf O O O O O Hf Hf O O Hf O O O Nb Ga Ga Ga O O Ga O O O O O Ga O O Nb O O O Ga O O", "tags": "0110100111100100111001010110001111000011111110111000011100000000001110012211112111212112212221211212122112122121212112121221222211221111212221121111111111111111111111", "positions_angstrom": [[1.5, 6.109, 8.777], [2.432, 2.785, 13.024], [1.081, 9.471, 11.082], [9.453, 1.032, 5.45], [0.317, 7.49, 13.036], [4.208, 8.184, 6.455], [9.647, 2.476, 6.245], [10.48, 8.344, 11.661], [2.397, 1.651, 16.231], [4.532, 10.206, 11.342], [8.117, 4.577, 9.656], [3.072, 6.487, 8.643], [7.533, 4.379, 8.146], [4.407, 8.756, 17.641], [8.498, 3.562, 5.831], [2.8, 2.696, 7.769], [1.93, 1.275, 9.97], [3.112, 7.663, 12.402], [5.086, 5.799, 11.965], [9.347, 2.106, 7.808], [7.524, 4.675, 6.56], [0.263, 7.812, 14.648], [7.769, 8.031, 7.888], [2.617, 5.153, 12.06], [6.704, 9.218, 7.918], [10.47, 6.475, 9.062], [6.96, 7.473, 12.452], [3.265, 4.152, 5.685], [8.193, 6.123, 6.175], [9.105, 8.671, 5.648], [2.75, 4.318, 13.427], [5.837, 2.783, 12.247], [9.734, 0.627, 9.881], [1.704, 1.411, 13.419], [9.963, 10.041, 5.961], [0.976, 9.902, 5.442], [5.645, 8.907, 6.733], [2.952, 1.328, 8.633], [6.608, 1.036, 10.43], [4.257, 4.43, 14.165], [6.7, 5.931, 12.051], [3.622, 6.365, 11.644], [0.658, 0.527, 10.717], [7.108, 2.198, 11.452], [9.626, 5.118, 9.332], [2.338, 2.895, 6.212], [8.094, 1.573, 12.577], [3.651, 6.696, 10.088], [7.992, 3.197, 10.487], [3.351, 7.867, 7.808], [0.69, 3.065, 6.08], [9.98, 10.101, 7.583], [4.397, 5.188, 6.323], [5.377, 0.059, 10.064], [5.938, 9.215, 9.339], [7.353, 5.675, 10.575], [5.934, 4.643, 6.12], [2.359, 10.478, 6.057], [3.961, 5.355, 7.891], [3.424, 9.337, 5.635], [2.252, 0.192, 7.689], [2.692, 1.472, 5.462], [4.458, 0.77, 8.897], [8.807, 7.499, 6.782], [10.143, 7.243, 7.645], [4.354, 6.725, 5.708], [10.276, 7.359, 10.401], [8.692, 0.688, 15.511], [7.158, 4.973, 13.272], [9.003, 0.622, 8.365], [7.481, 0.161, 7.935], [9.819, 1.704, 18.056], [3.988, 5.095, 23.129], [5.138, 3.344, 23.554], [8.161, 8.55, 19.435], [7.873, 9.103, 16.128], [0.358, 6.704, 17.835], [8.8, 0.024, 13.488], [10.388, 3.354, 23.558], [6.851, 10.403, 19.695], [7.006, 6.85, 20.024], [2.602, 0.104, 13.454], [2.696, 3.351, 23.505], [3.157, 0.246, 16.305], [5.458, 5.095, 21.74], [9.387, 10.348, 19.742], [6.52, 7.489, 15.677], [5.457, 8.597, 21.738], [10.384, 10.352, 23.553], [3.417, 8.88, 15.706], [7.942, 10.351, 23.504], [7.984, 8.601, 21.546], [5.459, 1.598, 21.735], [7.332, 2.277, 17.792], [2.693, 10.348, 23.501], [9.349, 9.01, 17.63], [4.313, 4.969, 17.503], [2.737, 1.603, 21.546], [6.2, 2.986, 15.543], [2.735, 8.602, 21.541], [1.584, 10.408, 19.842], [5.135, 10.347, 23.551], [5.133, 6.845, 23.553], [3.297, 2.953, 16.304], [5.592, 3.378, 18.082], [1.323, 10.353, 22.028], [3.134, 1.547, 19.462], [7.986, 5.099, 21.549], [10.384, 6.85, 23.554], [1.577, 4.981, 17.909], [7.941, 6.854, 23.504], [6.676, 5.34, 17.904], [6.576, 3.347, 22.028], [8.22, 1.61, 19.465], [1.326, 3.354, 22.03], [4.066, 10.22, 19.7], [1.678, 6.8, 19.836], [7.988, 1.603, 21.547], [1.929, 4.922, 14.702], [7.945, 3.351, 23.505], [3.024, 5.166, 19.374], [3.986, 8.596, 23.126], [9.236, 8.6, 23.132], [8.073, 5.214, 19.413], [6.572, 6.847, 22.029], [9.239, 5.1, 23.132], [2.692, 6.852, 23.497], [3.991, 1.597, 23.129], [9.388, 3.394, 19.853], [0.273, 10.341, 18.304], [6.574, 10.348, 22.028], [0.207, 8.602, 21.742], [4.075, 3.435, 19.58], [6.791, 3.435, 19.858], [1.502, 8.568, 17.929], [4.001, 6.846, 16.081], [9.24, 1.602, 23.133], [2.982, 8.513, 19.378], [0.209, 1.606, 21.742], [2.737, 5.097, 21.544], [1.321, 6.851, 22.025], [9.605, 4.834, 17.87], [4.583, 8.953, 14.123], [0.207, 5.101, 21.74], [0.194, 3.394, 18.479], [6.194, 8.118, 13.901], [5.96, 3.702, 13.821], [3.548, 9.381, 12.535], [10.465, 6.786, 15.911], [6.903, 8.205, 17.914], [7.221, 1.591, 16.05], [9.581, 8.917, 14.832], [9.229, 9.279, 12.035], [1.541, 3.298, 19.868], [6.484, 10.462, 16.735], [4.209, 6.829, 19.174], [3.349, 4.786, 15.869], [1.69, 1.645, 17.792], [9.413, 6.9, 19.253], [5.431, 6.865, 17.358], [0.47, 1.154, 12.315], [1.265, 1.615, 15.029], [4.762, 1.532, 18.206], [5.467, 10.282, 18.312], [7.182, 9.64, 14.197], [1.705, 8.417, 15.034]]}, "structure_after_r2SCAN": {"cell_angstrom": [10.5, 10.5, 29.0], "elements": "O O O O O Si Si Si Si O Si Si O O O O O O O O Si Si O O Si Si O O O O Si O O Si Si O O Si O O Si Si Si Si O Si O O O O O O Si Si O O O Si O O O O O Si O O O O O Si O O Hf O Hf Hf Hf Hf O O O O O O O O O O O Hf O O O O O O O O O O O O O O Hf Hf Hf O O O O O Hf Hf Hf O O O O O Hf Hf Hf Hf Hf Hf O Hf O Hf Hf O O O O O Hf Hf O O Hf O O O Nb Ga Ga Ga O O Ga O O O O O Ga O O Nb O O O Ga O O", "tags": "0110100111100100111001010110001111000011111110111000011100000000001110012211112111212112212221211212122112122121212112121221222211221111212221121111111111111111111111", "positions_angstrom": [[1.5, 6.109, 8.777], [2.361, 3.0, 12.834], [1.138, 9.59, 11.044], [9.453, 1.032, 5.45], [0.304, 7.575, 12.892], [4.208, 8.184, 6.455], [9.647, 2.476, 6.245], [10.503, 8.463, 11.547], [2.631, 1.891, 16.029], [4.724, 10.278, 11.387], [8.068, 4.683, 9.64], [3.072, 6.487, 8.643], [7.533, 4.379, 8.146], [4.628, 9.016, 17.356], [8.498, 3.562, 5.831], [2.8, 2.696, 7.769], [1.947, 1.347, 9.972], [2.889, 7.883, 12.15], [5.149, 6.426, 12.166], [9.347, 2.106, 7.808], [7.524, 4.675, 6.56], [0.338, 8.021, 14.451], [7.769, 8.031, 7.888], [2.748, 5.319, 11.94], [6.704, 9.218, 7.918], [10.477, 6.511, 9.047], [7.345, 7.591, 12.416], [3.265, 4.152, 5.685], [8.193, 6.123, 6.175], [9.105, 8.671, 5.648], [2.76, 4.493, 13.305], [5.724, 2.921, 12.116], [9.739, 0.692, 9.868], [1.724, 1.614, 13.302], [9.963, 10.041, 5.961], [0.976, 9.902, 5.442], [5.645, 8.907, 6.733], [2.952, 1.328, 8.633], [6.648, 1.146, 10.353], [4.253, 4.592, 14.043], [6.766, 6.144, 12.002], [3.653, 6.609, 11.591], [0.659, 0.618, 10.673], [7.039, 2.341, 11.383], [9.587, 5.209, 9.396], [2.338, 2.895, 6.212], [8.0, 1.798, 12.569], [3.812, 6.707, 10.019], [7.978, 3.331, 10.497], [3.351, 7.867, 7.808], [0.69, 3.065, 6.08], [9.98, 10.101, 7.583], [4.397, 5.188, 6.323], [5.44, 0.119, 10.028], [5.973, 9.241, 9.358], [7.2, 5.778, 10.478], [5.934, 4.643, 6.12], [2.359, 10.478, 6.057], [3.961, 5.355, 7.891], [3.424, 9.337, 5.635], [2.252, 0.192, 7.689], [2.692, 1.472, 5.462], [4.458, 0.77, 8.897], [8.807, 7.499, 6.782], [10.143, 7.243, 7.645], [4.354, 6.725, 5.708], [10.299, 7.494, 10.302], [8.903, 0.917, 15.262], [7.153, 5.071, 13.14], [9.003, 0.622, 8.365], [7.481, 0.161, 7.935], [10.073, 1.968, 17.749], [4.266, 5.372, 22.816], [5.416, 3.622, 23.24], [8.408, 8.816, 19.128], [8.021, 9.325, 15.872], [0.613, 6.983, 17.596], [8.928, 0.265, 13.268], [10.666, 3.631, 23.244], [7.11, 10.679, 19.412], [7.268, 7.109, 19.72], [2.678, 0.359, 13.278], [2.974, 3.629, 23.191], [3.436, 0.518, 16.018], [5.737, 5.373, 21.426], [9.649, 10.633, 19.465], [6.564, 7.706, 15.428], [5.736, 8.874, 21.424], [10.663, 10.63, 23.239], [3.479, 9.097, 15.498], [8.221, 10.629, 23.19], [8.263, 8.878, 21.232], [5.737, 1.876, 21.421], [7.638, 2.609, 17.472], [2.972, 10.626, 23.187], [9.562, 9.283, 17.362], [4.589, 5.251, 17.22], [3.016, 1.881, 21.232], [6.28, 3.195, 15.409], [3.014, 8.88, 21.227], [1.846, 10.628, 19.552], [5.413, 10.625, 23.237], [5.411, 7.123, 23.239], [3.462, 3.236, 16.178], [5.827, 3.621, 17.667], [1.602, 10.631, 21.714], [3.428, 1.815, 19.166], [8.265, 5.377, 21.235], [10.662, 7.127, 23.24], [1.908, 5.303, 17.539], [8.22, 7.131, 23.19], [6.93, 5.622, 17.588], [6.855, 3.625, 21.714], [8.463, 1.893, 19.147], [1.605, 3.631, 21.716], [4.337, 10.48, 19.426], [1.925, 7.075, 19.527], [8.266, 1.88, 21.233], [1.92, 5.099, 14.556], [8.223, 3.628, 23.191], [3.311, 5.44, 19.075], [4.264, 8.874, 22.813], [9.514, 8.878, 22.818], [8.304, 5.469, 19.088], [6.851, 7.125, 21.715], [9.518, 5.377, 22.819], [2.97, 7.13, 23.183], [4.269, 1.875, 22.815], [9.666, 3.638, 19.565], [0.509, 10.604, 18.028], [6.853, 10.626, 21.714], [0.486, 8.88, 21.428], [4.33, 3.7, 19.245], [7.064, 3.695, 19.549], [1.779, 8.841, 17.589], [3.983, 7.083, 15.926], [9.518, 1.88, 22.819], [3.24, 8.793, 19.078], [0.488, 1.884, 21.428], [3.015, 5.375, 21.23], [1.6, 7.129, 21.711], [9.896, 5.098, 17.606], [4.601, 9.03, 13.892], [0.486, 5.379, 21.426], [0.446, 3.641, 18.178], [6.277, 8.397, 13.579], [5.918, 3.854, 13.673], [3.465, 9.54, 12.36], [10.574, 7.028, 15.72], [7.096, 8.481, 17.655], [7.448, 1.848, 15.774], [9.676, 9.143, 14.606], [9.275, 9.446, 11.873], [1.801, 3.622, 19.546], [6.74, 10.747, 16.502], [4.468, 7.106, 18.934], [3.323, 5.093, 15.757], [1.948, 1.831, 17.583], [9.66, 7.167, 18.977], [5.614, 7.107, 17.038], [0.426, 1.264, 12.282], [1.407, 1.844, 14.927], [5.06, 1.778, 17.941], [5.72, 10.512, 18.038], [7.268, 9.878, 13.999], [1.764, 8.702, 14.76]]}, "run_times": ["melt and quench of 2 cells with the learned potential PET-MAD, 64 runs (166 atoms): 2,062 to 4,913 s each on 4 vCPUs (AMD EPYC, Intel Xeon).", "r²SCAN relaxation, 128 runs (166 atoms): 105 to 1,262 s each on 16 vCPUs (AMD EPYC, Intel Xeon).", "HSE06 single point, 4 runs (166 atoms): 441 to 734 s each on 16 vCPUs (AMD EPYC)."]}